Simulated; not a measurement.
{"series": "One C atom in each repeat of the asymmetric 35.4° boundary (1 -4 1)/(-11 -4 5) (Σ27) of Cu (fcc)", "what_changes": "its site, of which the three lowest are chosen and the rest sampled", "about": "These values are gathered from the members' own records, and the series may have further members that aren't given here. A pair of members is compared in the methods that have both. The methods disagree on it if two put it in opposite orders, each by more than any stated margin, and it's otherwise too close to tell if one is within that margin. Signs are counted likewise. A percentage is null where the mean size is within the margin. Agreement between methods doesn't show that they're right.", "quantities": [{"quantity": "the added specific resistance at 300 K, in fΩ m²", "methods_and_checks": ["Plane-wave DFT, of one flat boundary in a small repeat, which r²SCAN relaxed from learned potentials' proposals. Clean, it has about 0.17 fΩ m² in r²SCAN. A resistance is from the Landauer transmission, and leaves out the perfect crystals' ballistic one. We found no usable measurement of what a known amount of an impurity adds to a boundary's resistance. On elemental metals' clean boundaries this method missed its lab check, as in earlier studies, since real polycrystals resisted up to several times as much. These energies haven't been compared with measurements."], "members": [{"member": "number 1 of a learned potential's 65 sites", "note": "The host has changed its form, which the added resistance includes. With the guests taken out again, r²SCAN relaxes it to 0.07 eV a repeat below the clean form, where it has 0.168 fΩ m² against the clean form's 0.167. ", "r²SCAN": 0.114, "PBEsol": 0.11, "LAK": 0.118}, {"member": "number 2 of a learned potential's 65 sites", "r²SCAN": 0.137, "PBEsol": 0.132, "LAK": 0.143}, {"member": "number 3 of a learned potential's 65 sites", "r²SCAN": 0.104, "PBEsol": 0.101, "LAK": 0.108}, {"member": "number 10 of a learned potential's 65 sites", "r²SCAN": 0.142, "PBEsol": 0.137, "LAK": 0.15}, {"member": "number 22 of a learned potential's 65 sites", "r²SCAN": 0.116, "PBEsol": 0.111, "LAK": 0.121}, {"member": "number 35 of a learned potential's 65 sites", "r²SCAN": 0.147, "PBEsol": 0.142, "LAK": 0.155}, {"member": "number 47 of a learned potential's 65 sites", "r²SCAN": 0.109, "PBEsol": 0.105, "LAK": 0.114}, {"member": "number 59 of a learned potential's 65 sites", "r²SCAN": 0.152, "PBEsol": 0.148, "LAK": 0.158}], "agreement": {"margin": 0.003, "all methods": {"on_each_member's_sign": {"agree": 8, "disagree": 0}, "on_each_pair's_order": {"agree": 26, "disagree": 0, "too_close_to_tell": 2}}, "PBEsol against r²SCAN": {"on_each_member's_sign": {"agree": 8, "disagree": 0}, "on_each_pair's_order": {"agree": 27, "disagree": 0, "too_close_to_tell": 1}, "mean_difference": -0.00437, "mean_absolute_difference_as_percent_of_the_mean_size": 3.4, "mean_absolute_difference_in_changes_between_members_as_percent_of_their_mean_size": 3.6}, "LAK against r²SCAN": {"on_each_member's_sign": {"agree": 8, "disagree": 0}, "on_each_pair's_order": {"agree": 26, "disagree": 0, "too_close_to_tell": 2}, "mean_difference": 0.00575, "mean_absolute_difference_as_percent_of_the_mean_size": 4.5, "mean_absolute_difference_in_changes_between_members_as_percent_of_their_mean_size": 8.2}}}, {"quantity": "the segregation energy from the bulk, in eV for each guest, which favours the boundary if negative", "methods_and_checks": ["Plane-wave DFT, of one flat boundary in a small repeat, which r²SCAN relaxed from learned potentials' proposals. Clean, it has about 0.17 fΩ m² in r²SCAN. A resistance is from the Landauer transmission, and leaves out the perfect crystals' ballistic one. We found no usable measurement of what a known amount of an impurity adds to a boundary's resistance. On elemental metals' clean boundaries this method missed its lab check, as in earlier studies, since real polycrystals resisted up to several times as much. These energies haven't been compared with measurements."], "members": [{"member": "number 1 of a learned potential's 65 sites", "note": "The host has changed its form, which the added resistance includes. With the guests taken out again, r²SCAN relaxes it to 0.07 eV a repeat below the clean form, where it has 0.168 fΩ m² against the clean form's 0.167. ", "r²SCAN": -0.91, "PBEsol": -0.96, "RPBE": -0.62}, {"member": "number 2 of a learned potential's 65 sites", "r²SCAN": -0.96, "PBEsol": -0.97, "RPBE": -0.69}, {"member": "number 3 of a learned potential's 65 sites", "r²SCAN": -0.81, "PBEsol": -0.88, "RPBE": -0.55}, {"member": "number 10 of a learned potential's 65 sites", "r²SCAN": -0.79, "PBEsol": -0.79, "RPBE": -0.58}, {"member": "number 22 of a learned potential's 65 sites", "r²SCAN": -0.68, "PBEsol": -0.67, "RPBE": -0.47}, {"member": "number 35 of a learned potential's 65 sites", "r²SCAN": -0.49, "PBEsol": -0.47, "RPBE": -0.36}, {"member": "number 47 of a learned potential's 65 sites", "r²SCAN": -0.32, "PBEsol": -0.31, "RPBE": -0.13}, {"member": "number 59 of a learned potential's 65 sites", "r²SCAN": -0.14, "PBEsol": -0.14, "RPBE": -0.11}], "agreement": {"margin": 0.1, "all methods": {"on_each_member's_sign": {"agree": 8, "disagree": 0}, "on_each_pair's_order": {"agree": 21, "disagree": 0, "too_close_to_tell": 7}}, "PBEsol against r²SCAN": {"on_each_member's_sign": {"agree": 8, "disagree": 0}, "on_each_pair's_order": {"agree": 24, "disagree": 0, "too_close_to_tell": 4}, "mean_difference": -0.0112, "mean_absolute_difference_as_percent_of_the_mean_size": 3.3, "mean_absolute_difference_in_changes_between_members_as_percent_of_their_mean_size": 10.1}, "RPBE against r²SCAN": {"on_each_member's_sign": {"agree": 8, "disagree": 0}, "on_each_pair's_order": {"agree": 22, "disagree": 0, "too_close_to_tell": 6}, "mean_difference": 0.199, "mean_absolute_difference_as_percent_of_the_mean_size": 31.2, "mean_absolute_difference_in_changes_between_members_as_percent_of_their_mean_size": 28.0}}}]}